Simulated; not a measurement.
{"formula": "Nb2Co3Ir3", "space_group": "Pmmm", "property": "altermagnetism and spin splitting", "method": {"name": "r²SCAN", "program": "dft", "known_error": "Its classing of a given order agreed with a second analysis for all 137 antiferromagnets in our tests, so it is as sure as the calculated order and structure."}, "notes": ["The values leave out spin–orbit coupling.", "The remaining notes are on the crystal's structure and ground state.", "r²SCAN puts the magnetic metals Cr, Fe and Co too low in energy beside many of their compounds, so one that has been made can seem unstable, most of all where that element is among its competing phases.", "r²SCAN can give a metal moments that are too large, or that the real one lacks, and can choose the wrong order."], "caution": "The crystal's structure or ground state is in some doubt; see the notes after the results.", "structure": {"cell": {"a": 3.737, "b": 3.845, "c": 7.565}, "sites": [["Nb", "2q", 0, 0, 0.2416], ["Co", "1b", 0.5, 0, 0], ["Co", "1e", 0, 0.5, 0], ["Co", "1g", 0, 0.5, 0.5], ["Ir", "1d", 0.5, 0, 0.5], ["Ir", "2t", 0.5, 0.5, 0.2412]], "relaxed_in": "r²SCAN", "starting_structure": "a calculated one from the Alexandria database"}, "values": {"is_altermagnet": false, "largest_spin_moment_within_a_sphere_μB": 1.48}, "ground_state": {"method": "r²SCAN", "program": "dft", "energy_above_hull_meV_per_atom": 43, "magnetic_order": "antiferromagnetic"}, "notes_on_the_results": {"notes": ["In the calculated order, spins are opposed in half of the Co1–Co2 pairs at 2.68 Å and in none of the Co1–Co1 pairs at 3.74 Å. An element's sites are numbered as they come in the structure. The real crystal's pattern can be another.", "It isn't an altermagnet, since a translation takes one spin's atoms to the other's, which makes the two spins' bands the same at every k-point. None of the orders that were searched is one.", "The remaining notes are on the crystal's structure and ground state.", "In its magnetic order, a distortion shifts atoms by up to 0.02 Å, which is averaged out in the structure that is given."]}}